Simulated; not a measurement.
{"formula": "BaSrOTe", "space_group": "Cmcm", "property": "refractive index and optical absorption", "method": {"name": "r²SCAN+rVV10 by independent particles, moved to HSE06's gap, without excitons, local fields, phonons or spin–orbit coupling", "program": "dft", "known_error": "In our tests on 54 crystals with direct gaps over 1.2 eV, it missed the refractive index measured below the gap by 3% on average, while Abbe numbers were about a quarter too high, and absorption near the edge was often only half the measured."}, "notes": ["If p, d or f levels of Te form a band edge, spin–orbit coupling mixes them, which can brighten a weak or forbidden transition, though not one that parity forbids, and can shrink the spread between polarisations.", "The onsets share the error of HSE06's gap. In our tests on 150 semiconductors to which it gave 1 to 4 eV, HSE06 missed the measured gap by 0.3 eV on average, and was up to about 1 eV too narrow in ionic ones.", "The remaining notes are on the crystal's structure and ground state.", "The gap in r²SCAN+rVV10 is typically 20 to 30% too narrow, by our tests."], "caution": "Some of these results are doubtful; see the notes after them.", "values": {"refractive_index_at_long_wavelengths": 2.16, "electronic_permittivity": 4.69, "refractive_index_at_589_nm": 2.28, "refractive_index_at_589_nm_by_polarisation": {"along a": 2.3, "along b": 2.25, "along c": 2.31}, "birefringence_at_long_wavelengths": 0.039, "birefringence_at_589_nm": 0.058, "abbe_number": 13, "onset_of_direct_absorption_at_1_per_μm_eV": 3.23, "onset_above_band_gap_eV": 0.28, "onset_of_direct_absorption_at_10_per_μm_eV": 3.7, "direct_absorption_at_589_nm_per_μm": 0, "efficiency_of_an_ideal_solar_cell_0.5_μm_thick_by_direct_absorption_percent": 2.4}, "structure": {"cell": {"a": 4.481, "b": 14.942, "c": 7.255}, "sites": [["Ba", "4c", 0, 0.3135, 0.25], ["Sr", "4a", 0, 0, 0], ["O", "4c", 0, 0.894, 0.25], ["Te", "4c", 0, 0.6205, 0.25]], "relaxed_in": "r²SCAN+rVV10", "starting_structure": "a calculated one from the Open Quantum Materials Database"}, "ground_state": {"method": "r²SCAN+rVV10", "program": "dft", "energy_above_hull_meV_per_atom": 96, "magnetic_order": "none"}, "notes_on_the_results": {"notes": ["Every transition is moved up by 0.41 eV, which makes the least direct gap 2.95 eV, as in HSE06. That is also its band gap.", "The transition across r²SCAN+rVV10's least direct gap, at Γ, is weak: its Kane energy 2|p|²/m is 0.02 eV, as a mean over polarisations (0.06 along a, 0.00 along b and 0.00 along c). The first transition at that point whose mean Kane energy is 1 eV or more lies 0.56 eV higher.", "Some polarisation reaches 1 per μm at 3.21 eV, and at 3.48 eV all of them do, a spread of 0.27 eV. By axis, it is first reached at 3.21 eV along a, 3.48 eV along b and 3.47 eV along c.", "Up to 10 eV, the mean ε₂, smoothed by 0.1 eV, has a peak of 7.9 at 5.4 eV.", "Sunlight (AM1.5G) offers 2.1 mA/cm² above the band gap of 2.95 eV, of which a film 500 nm thick on a mirror, with no reflection at its front, absorbs 1.0. With only the radiative loss of a perfect absorber with that gap, a film's efficiency would be 2.4%.", "Spin–orbit coupling, which is left out, narrows the least direct gap by 0.11 eV, and may move the onsets by as much."]}, "run_times": {"this_property": ["HSE06 single point (8 atoms, 48 k-points): 11 s on 16 vCPUs (AMD EPYC).", "r²SCAN+rVV10 single point with independent-particle optics (8 atoms, 80 k-points, 105 bands, k·p interpolation between the k-points): 64 s on 4 vCPUs (AMD EPYC).", "r²SCAN+rVV10 single point with independent-particle optics (8 atoms, 80 k-points, 1 k-point for the optics, 39 empty bands): 27 s on 4 vCPUs (AMD EPYC).", "Together these used 9.0 vCPU-minutes."]}}